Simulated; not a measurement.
{"formula": "EuAu5Ga", "space_group": "I-4m2", "property": "orbital make-up of the electronic states", "method": {"name": "r²SCAN, with Löwdin's projections of the states", "program": "our DFT code", "known_error": "In our tests on 61 crystals, our DFT code and VASP agreed within 0.05 eV on a centre and 1 point on a share nine times in ten, but another choice of orbitals often changes a share by 10 to 60% of itself, and typically moves a centre by 0.1 eV, or by 0.3 for an early metal's d and 0.7 for a metal's p."}, "notes": ["Our DFT code projects the states on free atoms' orbitals, made orthogonal by Löwdin's method, and our own script averages over energy, so counts and shares are approximate.", "A shell's centre is the mean energy of the middle 80% of its filled states, over all its element's atoms, and its marks are the means around their 10% and 90% points. Its count includes its share of the bonds, so a formally empty shell has one too.", "Energies are from the Fermi level, and states are counted down to −12 eV, or −17 for Eu 5d, Ga 4s and Ga 4p. A shell may have gaps between its marks, so its centre is a mean and needn't be a level. Weight in a distant band can pull a mark far out, and the centre too.", "Densities of states are of both spins, and are converged to about 5%, except beside narrow peaks and in dips. Those at the Fermi level are averaged over about 0.1 eV, so beside a steep edge they take in its tail.", "The rest of the states lies in shells that aren't named, such as most elements' outer s, or in no orbital, as between the atoms. Most metals' empty p shells aren't projected on, so their neighbours' counts and shares take in part of that weight.", "The d shell of Eu is wide enough to take in part of the neighbours' states, so its weight in the filled states and at the Fermi level can be too high.", "These states are calculated without spin–orbit coupling, which would split Au 5d and Eu 4f.", "The remaining notes are on the crystal's structure and ground state.", "r²SCAN puts Eu's filled 4f levels too high, which narrows the gap of a compound of divalent Eu or closes it, and its volume can be 5% too small.", "r²SCAN can choose the wrong magnetic order in a metal."], "caution": "The crystal's structure or ground state is in some doubt; see the notes after the results.", "structure": {"cell": {"a": 7.176, "c": 5.302}, "sites": [["Eu", "2a", 0, 0, 0], ["Au", "2c", 0, 0.5, 0.25], ["Au", "8g", 0.3051, 0.3051, 0], ["Ga", "2d", 0, 0.5, 0.75]], "relaxed_in": "r²SCAN", "starting_structure": "a calculated one, made by putting other elements into a structure from the Materials Project or the Crystallography Open Database and relaxing it with the learned potential PET-OMat"}, "values": {"filled_shells": {"Eu 5d": {"electrons_per_atom": 1.9, "centre_eV": -3.65, "lower_mark_eV": -7.1, "upper_mark_eV": -0.3}, "Eu 4f": {"electrons_per_atom": 6.8, "centre_eV": -0.28, "lower_mark_eV": -0.4, "upper_mark_eV": -0.2}, "Au 5d": {"electrons_per_atom": 9.7, "centre_eV": -4.64, "lower_mark_eV": -6.2, "upper_mark_eV": -2.9}, "Ga 4s": {"electrons_per_atom": 1.4, "centre_eV": -6.63, "lower_mark_eV": -9.3, "upper_mark_eV": -1.4}, "Ga 4p": {"electrons_per_atom": 2.3, "centre_eV": -4.05, "lower_mark_eV": -7.0, "upper_mark_eV": -0.6}}, "states_at_the_fermi_level_per_eV_per_atom": 0.41, "mean_states_per_eV_per_atom_in_ranges_from_the_fermi_level": {"−1.5 to 0 eV": 0.93, "−0.3 to 0 eV": 2.48, "0 to 0.3 eV": 0.33, "0 to 1.5 eV": 0.34}, "shares_at_the_fermi_level_percent": {"Eu 4f": 32, "Eu 5d": 16, "Ga 4p": 13, "Au 5d": 12, "Ga 4s": 3, "the rest": 24}, "states_at_the_fermi_level_per_eV_per_atom_of_its_element": {"Eu 5d": 0.45, "Eu 4f": 0.93, "Au 5d": 0.071, "Ga 4s": 0.086, "Ga 4p": 0.36}}, "ground_state": {"method": "r²SCAN", "program": "our DFT code", "energy_above_hull_meV_per_atom": 5, "magnetic_order": "ferromagnetic", "kind_of_order_is_decided_in_this_method": false}, "notes_on_the_results": {"notes": ["Within 1.5 eV of the Fermi level the density of states, per eV and atom and averaged over about 0.1 eV, is highest (4.31) at −0.25 eV. It stays above half of that from −0.38 to −0.18 eV. Within 1.5 eV of the Fermi level it is lowest (0.16) at −1.05 eV.", "The remaining notes are on the crystal's structure and ground state.", "The magnetic order is undecided, since the lowest states are too close to rank with confidence.", "Spin–orbit coupling takes the ground state's density of states at the Fermi level from 0.41 to 0.62 per eV per atom. So large a change may come from a sharp peak, and is then unreliable."]}, "run_times": {"this_property": ["Our DFT code, r²SCAN single point with density of states, 2 runs (7 atoms, 16×16×16 k-mesh for the density of states, spin-polarised): 93 s (8×8×8 k-mesh) and 1.7 min (13×13×13 k-mesh) on 16 vCPUs."]}}